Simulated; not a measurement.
{"formula": "LiEu2RuO6", "space_group": "P2_1/c", "property": "Mössbauer parameters", "of": {"nucleus": "151Eu"}, "method": {"name": "r²SCAN", "program": "dft", "known_error": "In our tests its isomer shifts missed 26 measured ones by 1.3 mm/s on average, of a range of 14."}, "notes": ["The parameters are for atoms at rest. Velocities are for the γ ray of 21.54 keV. The coupling is eQVzz, for the ground level's tabulated quadrupole moment Q of +903 mb (Stone, IAEA, INDC(NDS)-0833, 2021).", "The isomer shift is against EuF₃, from the density at the nucleus by a straight line that is fitted to the measured shifts of 26 sites. It spreads the shifts of Eu(II) about half as widely again as they are measured. For Eu(III) it has held only in oxides and a fluoride. Beside Cl and Br, r²SCAN left that ion partly divalent, and its shift 4 mm/s too low. We haven't compared this nucleus's calculated couplings with measured ones.", "Spin–orbit coupling is left out, which can move the gradients at and beside Eu. In our tests it moved some heavy elements' by next to nothing, and Bi's in Bi₂Se₃ by over half.", "The gradients are those of the magnetic state, whose order, uneven filling of the orbitals or slight distortion can give a site a gradient or an asymmetry that the structure's symmetry forbids.", "The remaining notes are on the crystal's structure and ground state.", "r²SCAN puts Eu's filled 4f levels too high, which narrows the gap of a compound of divalent Eu or closes it, and its volume can be 5% too small. It also binds trivalent Eu too weakly, by about 0.6 eV for each Eu atom beyond its usual error, in our test against measurement.", "Beside the open 4f shell of trivalent Ce, Eu or Yb, the gap in r²SCAN usually opens at the 4f levels, and was 4 to 8 times too narrow in our tests on five oxides.", "r²SCAN can choose the wrong magnetic order, or give one to a crystal that really has none."], "caution": "The crystal's structure or ground state is in some doubt; see the notes after the results.", "values": {"sites": {"Eu": {"isomer_shift_mm_per_s": 0.3, "quadrupole_coupling_mm_per_s": null}}}, "structure": {"cell": {"a": 5.391, "b": 5.669, "c": 9.288, "beta": 125.05}, "sites": [["Li", "2a", 0, 0, 0], ["Eu", "4e", 0.2422, 0.0642, 0.7493], ["Ru", "2d", 0.5, 0, 0.5], ["O", "4e", 0.154, 0.1764, 0.4552], ["O", "4e", 0.2775, 0.7053, 0.4529], ["O", "4e", 0.346, 0.0295, 0.2535]], "relaxed_in": "r²SCAN", "starting_structure": "a calculated one from the Alexandria database"}, "ground_state": {"method": "r²SCAN", "program": "dft", "energy_above_hull_meV_per_atom": 0, "magnetic_order": "antiferromagnetic"}, "notes_on_the_results": {"notes": ["At Eu the calculation gives a quadrupole coupling eQVzz of −17.10 mm/s, from Vzz = −13.6 at 69° to its shortest bond (to O) and η = 0.43, with Vzz in 10²¹ V/m².", "No quadrupole coupling is given as a value, since the f shell isn't half full, and this calculation can't be relied on for which of its orbitals are filled.", "No hyperfine field is given, since in our tests at Eu and Gd its contact part was 3 to 8 times the whole measured field.", "The remaining notes are on the crystal's structure and ground state.", "Its Eu has a moment of about 6 μB, which marks it as trivalent, or nearly so. The real trivalent ion has no moment in its ground state, since its orbital moment, which is left out here, cancels its spin. r²SCAN also puts its one empty majority-spin 4f level at or just above the Fermi level, which closes any real gap or makes it far too narrow.", "Against the structure on which the magnetic orders were first compared, the lowest one's relaxation shifts atoms by up to 0.08 Å.", "The ground state leaves out spin–orbit coupling, which is strong on Ru, and can change or remove the moments, and with them the order and any gap."]}, "run_times": {"this_property": ["r²SCAN single point with electric field gradients (40 atoms, 210 k-points, spin-polarised): 3.1 min on 16 vCPUs (Intel Xeon)."]}}